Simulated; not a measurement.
{"formula": "SrTeSe2", "space_group": "P1", "property": "Bader charges", "method": {"name": "r²SCAN+rVV10, with Bader's analysis of the density", "program": "our DFT code", "known_error": "In our tests on over 100 crystals, our DFT code's and VASP's mean charges of an element differed by 0.01 e in the median, and by about 0.3 e at most, in perchlorates, where our DFT code's match a calculation with all the electrons."}, "notes": ["Sites are numbered by element in the order of the structure's list, and are given only where an element's atoms differ by 0.05 e or more.", "A Bader charge is not an oxidation state: in a salt it's usually smaller, and in an alloy it also counts how the atoms share the space.", "Our own script averages the atoms' charges, and gives any maximum of the density on a bond between two like atoms of a non-metal or metalloid to those atoms.", "The values leave out spin–orbit coupling.", "The remaining notes are on the crystal's structure and ground state.", "Without spin–orbit coupling, a narrow gap in r²SCAN+rVV10 of a compound of Sb, Te, Hg or Tl can be too wide as well as too narrow."], "values": {"mean_charges_e": {"Sr": 1.53, "Te": 0.23, "Se": -0.88}, "charges_of_unlike_sites_e": {"Te1": 0.26, "Te2": 0.2, "Se1": -0.78, "Se2": -0.96, "Se3": -0.96, "Se4": -0.83}, "mean_basin_volumes_Å3": {"Sr": 19.9, "Te": 31.6, "Se": 33.6}}, "structure": {"cell": {"a": 4.307, "b": 7.405, "c": 7.822, "alpha": 89.13, "beta": 72.47, "gamma": 85.74}, "sites": [["Sr", "1a", 0, 0, 0], ["Sr", "1a", 0.1946, 0.4935, 0.5734], ["Te", "1a", 0.5995, 0.043, 0.5401], ["Te", "1a", 0.7238, 0.5649, 0.0731], ["Se", "1a", 0.3673, 0.8219, 0.2735], ["Se", "1a", 0.5665, 0.7564, 0.7433], ["Se", "1a", 0.5929, 0.2614, 0.8081], ["Se", "1a", 0.8794, 0.3356, 0.2922]], "relaxed_in": "r²SCAN+rVV10", "starting_structure": "a calculated one from the Alexandria database"}, "ground_state": {"method": "r²SCAN+rVV10", "program": "our DFT code", "energy_above_hull_meV_per_atom": 68, "magnetic_order": "none"}, "run_times": {"this_property": ["Our DFT code, r²SCAN+rVV10 single point with Bader charges (8 atoms, 168 k-points): 16 s on 16 vCPUs (AMD EPYC)."]}}